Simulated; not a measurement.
{"formula": "La4Cu3Si", "space_group": "Pmm2", "property": "orbital make-up of the electronic states", "method": {"name": "r²SCAN, with Löwdin's projections of the states", "program": "our DFT code", "known_error": "In our tests on 61 crystals, our DFT code and VASP agreed within 0.05 eV on a centre and 1 point on a share nine times in ten, but another choice of orbitals often changes a share by 10 to 60% of itself, and typically moves a centre by 0.1 eV, or by 0.3 for an early metal's d and 0.7 for a metal's p."}, "notes": ["Our DFT code projects the states on free atoms' orbitals, made orthogonal by Löwdin's method, and our own script averages over energy, so counts and shares are approximate.", "A shell's centre is the mean energy of the middle 80% of its filled states, over all its element's atoms, and its marks are the means around their 10% and 90% points. Its count includes its share of the bonds, so a formally empty shell has one too.", "Energies are from the Fermi level, and states are counted down to −12 eV, or −17 for La 5d and Si 3p. A shell may have gaps between its marks, so its centre is a mean and needn't be a level. Weight in a distant band can pull a mark far out, and the centre too.", "Densities of states are of both spins, and are converged to about 5%, except beside narrow peaks and in dips. Those at the Fermi level are averaged over about 0.1 eV, so beside a steep edge they take in its tail.", "The rest of the states lies in shells that aren't named, such as most elements' outer s, or in no orbital, as between the atoms. Most metals' empty p shells aren't projected on, so their neighbours' counts and shares take in part of that weight.", "The d shell of La is wide enough to take in part of the neighbours' states, so its weight in the filled states and at the Fermi level can be too high.", "The f shell of La is empty in the free atom, so its count is mixed in from other states, and its weight in the filled states and at the Fermi level depends much on the projection.", "The remaining notes are on the crystal's structure and ground state.", "r²SCAN can give a metal moments that are too large, or that the real one lacks, and can choose the wrong order."], "values": {"filled_shells": {"La 5d": {"electrons_per_atom": 2.3, "centre_eV": -1.61, "lower_mark_eV": -4.4, "upper_mark_eV": -0.2}, "La 4f": {"electrons_per_atom": 0.1, "centre_eV": -1.34, "lower_mark_eV": -3.7, "upper_mark_eV": -0.1}, "Cu 3d": {"electrons_per_atom": 9.7, "centre_eV": -3.23, "lower_mark_eV": -3.7, "upper_mark_eV": -2.6}, "Si 3p": {"electrons_per_atom": 3.1, "centre_eV": -1.96, "lower_mark_eV": -4.0, "upper_mark_eV": -0.5}}, "states_at_the_fermi_level_per_eV_per_atom": 0.84, "mean_states_per_eV_per_atom_in_ranges_from_the_fermi_level": {"−1.5 to 0 eV": 0.76, "−0.3 to 0 eV": 0.91, "0 to 0.3 eV": 0.85, "0 to 1.5 eV": 1.03}, "shares_at_the_fermi_level_percent": {"La 5d": 66, "La 4f": 6, "Si 3p": 5, "Cu 3d": 4, "the rest": 18}, "states_at_the_fermi_level_per_eV_per_atom_of_its_element": {"La 5d": 1.11, "La 4f": 0.11, "Cu 3d": 0.079, "Si 3p": 0.37}}, "structure": {"cell": {"a": 4.207, "b": 4.273, "c": 11.337}, "sites": [["La", "1a", 0, 0, 0], ["La", "1b", 0, 0.5, 0.289], ["La", "1c", 0.5, 0, 0.5053], ["La", "1d", 0.5, 0.5, 0.7904], ["Cu", "1a", 0, 0, 0.7073], ["Cu", "1b", 0, 0.5, 0.5894], ["Cu", "1c", 0.5, 0, 0.1975], ["Si", "1d", 0.5, 0.5, 0.0812]], "relaxed_in": "r²SCAN", "starting_structure": "a calculated one from the Alexandria database"}, "ground_state": {"method": "r²SCAN", "program": "our DFT code", "energy_above_hull_meV_per_atom": 45, "magnetic_order": "antiferromagnetic"}, "notes_on_the_results": {"notes": ["Within 1.5 eV of the Fermi level the density of states, per eV and atom and averaged over about 0.1 eV, is highest (1.23) at +0.90 eV. Within 1.5 eV of the Fermi level it is lowest (0.47) at the lower end of that range."]}, "run_times": {"this_property": ["Our DFT code, r²SCAN single point with density of states (16 atoms, 216 k-points, 720-point k-mesh for the density of states, spin-polarised): 11 min on 16 vCPUs (AMD EPYC).", "Our DFT code, r²SCAN single point with density of states (16 atoms, 507 k-points, 720-point k-mesh for the density of states, spin-polarised): 8.5 min on 32 vCPUs (AMD EPYC).", "Our DFT code, r²SCAN single point with density of states, with its SCF unconverged (16 atoms, 507 k-points, 720-point k-mesh for the density of states, spin-polarised): 8.4 min on 16 vCPUs (AMD EPYC).", "Together these used 9.7 vCPU-hours."]}}